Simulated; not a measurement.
{"formula": "SrTe", "space_group": "Fm-3m", "property": "relaxed structure and ground state", "method": {"name": "revPBE", "program": "dft", "in_general": "The crystal is relaxed with density functional theory in a plane-wave PAW code, using revPBE, a GGA functional, with spin. DFT starts from a learned potential's guess (PET-MAD or PET-OMat) where that lies near the starting structure, and from the starting structure too where the guess goes far. A few collinear magnetic orders are tried wherever a moment survives, and the relaxation keeps the starting symmetry unless such an order lowers it. All this is at 0 K, for perfectly ordered crystals, without zero-point energy, spin–orbit coupling, a Hubbard U or long-range dispersion forces.", "caveats": ["Spin–orbit coupling, which is left out, may narrow this gap. In our tests on 257 tellurides, pooled over methods from PBE and r²SCAN to hybrids and G₀W₀, it took 0.2 eV off the gap in the median, and up to 0.6."]}, "values": {"volume_Å3_per_atom": 39.15, "density_g_per_cm3": 4.56, "formation_energy_eV_per_atom": -1.744, "band_gap_eV": 1.94, "least_direct_gap_eV": 2.63, "magnetic_order": "none"}, "structure": {"cell": {"a": 6.791}, "sites": [["Sr", "4a", 0, 0, 0], ["Te", "4b", 0.5, 0.5, 0.5]], "relaxed_in": "revPBE", "starting_structure": "a calculated one from the Materials Project", "before_relaxation": {"space_group": "Fm-3m", "cell": {"a": 6.712}, "sites": [["Sr", "4a", 0, 0, 0], ["Te", "4b", 0.5, 0.5, 0.5]]}}, "notes_on_the_results": {"notes": ["Relaxed SrTe: space group Fm-3m, 2 atoms in the primitive cell, 39.15 Å³ per atom, 4.56 g/cm³", "Neighbours: Sr has 6 Te at 3.40 Å [SrTe₆ octahedron]. Te has 6 Sr at 3.40 Å.", "Formation energy: −1.744 eV per atom, from fcc Sr (space group Fm-3m, ferromagnetic in revPBE, unlike the real metal) and trigonal Te (space group P3_121).", "Magnetism: no moments survive from a start with parallel spins.", "Band gap (revPBE): 1.94 eV, indirect, from Γ to X. The least direct gap is 2.63 eV, at X. Spin–orbit coupling, which is left out, may narrow this gap. In our tests on 257 tellurides, pooled over methods from PBE and r²SCAN to hybrids and G₀W₀, it took 0.2 eV off the gap in the median, and up to 0.6."]}, "run_times": {"this_calculation": ["revPBE single point (2 atoms, 5×5×5 k-mesh, spin-polarised): 2 s on 4 vCPUs (AMD EPYC).", "revPBE relaxation, 2 runs (2 atoms): 3 s (5×5×5 k-mesh, 4 steps) and 3 s (8×8×8 k-mesh, 3 steps) on 4 vCPUs (Intel Xeon).", "revPBE single point with band energies, 3 runs (2 atoms, 5×5×5 k-mesh): from 1 s (bands at 47 k-points) to 2 s (bands at 6 k-points) on 4 vCPUs (AMD EPYC), summing to 4 s.", "Together these used 48 vCPU-seconds."]}}